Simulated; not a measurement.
{"formula": "Ba2YGaS5", "space_group": "P-1", "property": "Seebeck coefficient against doping and temperature", "of": {"carriers": "holes"}, "method": {"name": "Boltzmann equation at a constant relaxation time, on HSE06's bands with spin–orbit coupling, as our own script fitted them to its levels and r²SCAN's", "program": "The DFT code and BoltzTraP2 26.3.1", "known_error": "In our only tests with gaps over 1 eV in r²SCAN, on three oxides and TiCoSb, whose gaps reach 2.2 eV, it fell short of all 14 measured coefficients, typically by a third. Our checks add no k-points between the lines that a note describes, so a value can occasionally be off by several times what they show, above all where many bands cross near an edge, as in a supercell."}, "notes": ["Each mass is that of one parabolic band with as many holes and the same conductivity or Seebeck coefficient.", "The values without an axis are for grains of all orientations side by side. In so low a symmetry the axes are the conductivity's principal ones, which are found anew at each doping and temperature.", "While one sign of carrier conducts, the coefficient depends on how the relaxation time changes with energy, and not on its length. The second set of values has scattering in proportion to the density of states, which in doped crystals missed measurements by more, nearly always falling short, and sometimes had the wrong sign.", "The highest power factor is sought among the dopings of 10¹⁷ to 10²¹ per cm³ that give the coefficient the carriers' own sign, and leave the Fermi level within 0.5 eV of the gap.", "Doping only moves the Fermi level in the static crystal's bands, which is crude at 10²¹ per cm³. Phonon drag and polarons are left out, and whether the crystal can be so doped or so heated isn't calculated.", "The remaining notes are on the crystal's structure and ground state.", "The gap in r²SCAN+rVV10 is typically 20 to 30% too narrow, by our tests."], "values": {"net_doping_per_cm3": [1e+18, 1e+19, 1e+20, 1e+21], "seebeck_coefficient_microvolt_per_K": {"300 K": [505, 310, 137, 48], "600 K": [616, 419, 231, 92], "900 K": [689, 492, 298, 133]}, "seebeck_coefficient_with_scattering_by_density_of_states_microvolt_per_K": {"300 K": [442, 247, 78, -27], "600 K": [538, 341, 151, -1], "900 K": [604, 406, 211, 39]}, "seebeck_coefficient_by_axis_microvolt_per_K": {"best conducting": {"300 K": [502, 306, 133, 38], "600 K": [607, 409, 220, 76], "900 K": [674, 476, 282, 112]}, "second": {"300 K": [517, 322, 151, 56], "600 K": [636, 438, 250, 109], "900 K": [713, 515, 322, 171]}, "third": {"300 K": [510, 315, 143, 79], "600 K": [641, 444, 258, 131], "900 K": [728, 530, 337, 159]}}, "conductivity_over_relaxation_time_1e18_per_ohm_m_s": {"300 K": [0.031, 0.31, 2.7, 14], "600 K": [0.021, 0.21, 1.9, 12], "900 K": [0.014, 0.14, 1.3, 9.4]}, "conductivity_over_relaxation_time_by_axis_1e18_per_ohm_m_s": {"best conducting": {"300 K": [0.068, 0.67, 5.8, 27], "600 K": [0.045, 0.44, 4.0, 22], "900 K": [0.028, 0.28, 2.6, 17]}, "second": {"300 K": [0.013, 0.13, 1.2, 8.4], "600 K": [0.01, 0.1, 0.96, 6.8], "900 K": [0.0075, 0.074, 0.72, 5.8]}, "third": {"300 K": [0.012, 0.12, 1.0, 6.4], "600 K": [0.0088, 0.087, 0.82, 6.1], "900 K": [0.0069, 0.068, 0.66, 5.4]}}, "fermi_level_below_the_valence_band_top_eV": {"300 K": [-0.09, -0.03, 0.05, 0.2], "600 K": [-0.25, -0.13, 0.0, 0.17], "900 K": [-0.44, -0.26, -0.08, 0.13]}, "conductivity_mass_in_electron_masses": {"300 K": [0.91, 0.92, 1.0, 2.0], "600 K": [1.3, 1.3, 1.5, 2.4], "900 K": [2.0, 2.0, 2.1, 3.0]}, "seebeck_mass_in_electron_masses": {"300 K": [1.1, 1.1, 1.2, 1.6], "600 K": [1.3, 1.3, 1.3, 1.6], "900 K": [1.5, 1.5, 1.6, 1.7]}, "highest_power_factor_over_relaxation_time_1e10_W_per_m_K2_s": {"300 K": 5.1, "600 K": 12, "900 K": 18}, "doping_at_that_power_factor_per_cm3": {"300 K": 9e+19, "600 K": 3e+20, "900 K": 6e+20}, "seebeck_coefficient_at_that_power_factor_microvolt_per_K": {"300 K": 147, "600 K": 154, "900 K": 167}, "gap_of_these_bands_eV": 2.96}, "structure": {"cell": {"a": 7.045, "b": 8.379, "c": 9.061, "alpha": 103.61, "beta": 103.15, "gamma": 107.5}, "sites": [["Ba", "2i", 0.1306, 0.4755, 0.2878], ["Ba", "2i", 0.1659, 0.9916, 0.2967], ["Y", "2i", 0.4964, 0.2293, 0.9976], ["Ga", "2i", 0.3047, 0.3712, 0.6876], ["S", "2i", -0.0052, 0.2429, 0.4949], ["S", "2i", 0.209, 0.9119, 0.9469], ["S", "2i", 0.2153, 0.4079, 0.9239], ["S", "2i", 0.4819, 0.6478, 0.6893], ["S", "2i", 0.4876, 0.1892, 0.6866]], "relaxed_in": "r²SCAN+rVV10", "starting_structure": "a guess, made by putting other elements into another crystal's structure, and relaxing or resizing it with learned potentials"}, "ground_state": {"method": "r²SCAN+rVV10", "program": "dft", "energy_above_hull_meV_per_atom": 0, "magnetic_order": "none"}, "notes_on_the_results": {"notes": ["The bands are r²SCAN's, corrected by a fit to HSE06's own levels at 37 k-points. Near the edges the fit misses a point that is left out of it by about 2 meV, on average.", "The bands have a gap of 2.96 eV, against a gap of 2.42 eV in r²SCAN with spin–orbit coupling.", "Within 0.3 eV of their top, the valence bands have maxima at Γ (one valley) and at Γ (one valley, 0.19 eV lower).", "The sums count the calculated bands' states within 1.2 eV of the band edges, with BoltzTraP2's limit on the Fermi function's argument (fd._FD_XMAX) set to 60. For the second set, our script finds the mean squared velocity at each energy in bins of 0.005 meV, on up to eight randomly shifted k-meshes.", "BoltzTraP2 interpolated the bands from 892 k-points that symmetry leaves distinct, and misses further points near the edges by about 1 meV. The crystal's lattice planes lie up to 8.3 Å apart, so each k-point near a band edge was put on a line of 12 across the zone, at right angles to those planes. As a check, the sums were repeated with lines of half as many, and with a Fourier series that is smoother from one line to the next, each time with other random shifts. That changes the given tables of Seebeck coefficients and conductivities by 4% or less, with a coefficient's size taken as at least 86 μV/K and at most 500."]}, "run_times": {"this_property": ["r²SCAN single point, 2 runs (18 atoms): 9 s (36 k-points) and 15 s (96 k-points) on 16 vCPUs (AMD EPYC).", "r²SCAN single point with band energies, 3 runs (18 atoms, 36 k-points): from 9 s (bands at 14 k-points) to 18 s (bands at 93 k-points) on 16 vCPUs (AMD EPYC), summing to 36 s.", "r²SCAN+SOC single point with band energies, 5 runs (18 atoms, 36 k-points): from 42 s (bands at 7 k-points) to 2.3 min (bands at 89 k-points) on 16 vCPUs, summing to 7.9 min.", "Gaussian-process model of a hybrid's correction to the bands, 3 runs: 2 s each on 4 vCPUs (AMD EPYC), summing to 6 s.", "HSE06+SOC single point with band energies, 3 runs (18 atoms, 12 k-points, light settings): from 2.1 min to 2.8 min (both of those: bands at 9 k-points) on 32 vCPUs (Intel Xeon), summing to 7.6 min.", "r²SCAN+SOC single point with band energies, 7 runs (18 atoms, 36 k-points): from 80 s (bands at 90 k-points) to 8.9 min (bands at 89 k-points) on 16 vCPUs (Intel Xeon), summing to 21 min.", "BoltzTraP2, band interpolation and Boltzmann transport, 3 runs (18 atoms): from 19 s to 34 s (both of those: 14 bands, 892 irreducible k-points) on 4 vCPUs (AMD EPYC), summing to 76 s.", "BoltzTraP2, band interpolation and search for valleys (18 atoms, 14 bands, 271 irreducible k-points): 7 s on 4 vCPUs (AMD EPYC).", "Together these used 12 vCPU-hours."]}}